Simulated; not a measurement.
{"formula": "OsCl2F3", "space_group": "P-1", "property": "effective masses", "method": {"name": "r²SCAN+rVV10 without spin–orbit coupling or phonons, as the bare bands' conductivity masses, averaged over each edge's carriers at 300 K", "program": "The DFT code and BoltzTraP2 26.3.1"}, "notes": ["A carrier's mass is the harmonic mean over directions.", "The distance to the next band is the least at one k-point, among the states within 0.1 eV of the edge.", "Spin–orbit coupling on its heavy atoms can change the masses markedly.", "The moments are held in their order, which a real crystal may have lost at 300 K. Another order, even of nearly the same energy, can halve or double a heavy mass.", "Values are capped at 50 mₑ. A heavier mass is only rough, and the interpolation's noise can make it far too light.", "Coordinates of k are in the reciprocal axes of the conventional cell.", "The remaining notes are on the crystal's structure and ground state.", "Without a U, the gap in r²SCAN+rVV10 of a compound with moments on an open d shell can be several times too narrow.", "With spin–orbit coupling a gap in r²SCAN+rVV10 is usually too narrow, so it needn't be nearer the real one than the gap without.", "The magnetic orders were compared without spin–orbit coupling, which is strong on Os, and can change which is lowest.", "r²SCAN+rVV10 can choose the wrong magnetic order, or give one to a crystal that really has none."], "caution": "Some of these results are doubtful; see the notes after them.", "values": {"electron_mass_mₑ": "over 50", "electron_masses_by_direction_mₑ": {"at 5° from b": 35, "at 6° from the normal to the bc plane": "over 50", "at 10° from the normal to the ab plane": "over 50"}, "electron_density_of_states_mass_mₑ": 21, "effective_density_of_conduction_states_at_300_K_per_cm3": 2.4e+21, "conduction_bottom_at": "zone-boundary point k = (0, 0, 0.5)", "distance_to_the_next_conduction_band_of_its_spin_eV": 0.02, "hole_mass_mₑ": 10, "hole_masses_by_direction_mₑ": {"at 5° from c": 5.6, "at 15° from the normal to the bc plane": 13, "at 14° from the normal to the ac plane": 33}, "hole_density_of_states_mass_mₑ": 13, "effective_density_of_valence_states_at_300_K_per_cm3": 1.2e+21, "valence_top_at": "near k = (0.42, 0.5, 0.1)", "distance_to_the_next_valence_band_of_its_spin_eV": 0.04}, "structure": {"cell": {"a": 5.795, "b": 6.294, "c": 6.804, "alpha": 71.62, "beta": 74.6, "gamma": 84.64}, "sites": [["Os", "2i", 0.122, 0.2007, 0.2834], ["Cl", "2i", 0.2896, 0.5157, 0.2366], ["Cl", "2i", 0.4646, 0.0063, 0.2506], ["F", "2i", 0.0629, 0.1021, 0.6063], ["F", "2i", 0.1235, 0.2459, 0.001], ["F", "2i", 0.1885, 0.6729, 0.6724]], "relaxed_in": "r²SCAN+rVV10", "starting_structure": "a calculated one from the Alexandria database"}, "ground_state": {"method": "r²SCAN+rVV10", "program": "dft", "energy_above_hull_meV_per_atom": 25, "magnetic_order": "antiferromagnetic"}, "notes_on_the_results": {"notes": ["Electrons, whose edge lies at the zone-boundary point k = (0, 0, 0.5): 34.8 mₑ at 5° from b, 54 at 6° from the normal to the bc plane and 140 at 10° from the normal to the ab plane, with a harmonic mean of 55. Their density-of-states mass, with all bands and valleys, is 20.9 mₑ. At the edge's own wavevector, the next band of its spin lies 0.04 eV higher. Among the states within 0.1 eV of the edge, that vertical distance falls to about 0.02 eV.", "HSE06 puts the valence top at zone-boundary point k = (0.5, 0.5, 0), so the holes' masses may differ from these.", "The gap of these bands, 1.43 eV, is well under HSE06's, 2.56, so their edges may be other states than the real ones, or have other shapes."], "on_the_method": {"known_error": "We have no test on magnets or on crystals of molecules or on bands as narrow as its electrons' and holes', whose masses depend strongly on the functional, and whose real carriers often hop as small polarons."}}, "run_times": {"this_property": ["r²SCAN+rVV10 single point with band energies, 5 runs (12 atoms, 180 k-points, spin-polarised): from 34 s (bands at 1 k-point) to 90 s (bands at 320 k-points) on 16 vCPUs (Intel Xeon), summing to 5.2 min.", "BoltzTraP2, band interpolation and Boltzmann transport (12 atoms, 12 bands, 396 irreducible k-points): 8 s on 4 vCPUs (AMD EPYC).", "Together these used 84 vCPU-minutes."]}}